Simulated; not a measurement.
{"series": "Ions by the loss of OMe from Ga(OMe)X2, in the gas", "what_changes": "the ligand X", "about": "These values are gathered from the members' own records, and the series may have further members that aren't given here. A pair of members is compared in the methods that have both. The methods disagree on it if two put it in opposite orders, each by more than any stated margin, and it's otherwise too close to tell if one is within that margin. Signs are counted likewise. A percentage is null where the mean size is within the margin. Agreement between methods doesn't show that they're right.", "quantities": [{"quantity": "the threshold at 0 K of dissociative attachment, with the electron on what is lost, in eV", "methods_and_checks": ["A threshold is the least energy that an electron has to bring for the parts at rest, with no barrier or resonance calculated, and a negative one means that the step gives out energy. Single points in PySCF, in a triple-zeta basis with diffuse functions (quadruple zeta for CCSD(T)), on ωB97X-D3(BJ) structures, with a shared spin–orbit shift and, unless the value is vertical, zero-point energy. A member may never have been made. Each ion has the lowest form that any start reached. Other isomers weren't searched for, and may lie lower. Thresholds of attachment aren't checked against measurements."], "members": [{"member": "e⁻ + GaH2(OMe) → GaH2 + OCH3⁻ (X = H)", "ωB97M-V": 2.48, "PBE0-D3(BJ)": 2.42, "r²SCAN-D4": 2.41, "B2GP-PLYP-D3(BJ)": 2.58, "CCSD(T)": 2.59}, {"member": "e⁻ + GaMe2(OMe) → GaMe2 + OCH3⁻ (X = Me)", "ωB97M-V": 2.56, "PBE0-D3(BJ)": 2.48, "r²SCAN-D4": 2.46, "B2GP-PLYP-D3(BJ)": 2.62, "CCSD(T)": 2.68}, {"member": "e⁻ + GaCl2(OMe) → GaCl2 + OCH3⁻ (X = Cl)", "ωB97M-V": 2.11, "PBE0-D3(BJ)": 2.04, "r²SCAN-D4": 2.01, "B2GP-PLYP-D3(BJ)": 2.2, "CCSD(T)": 2.27}], "agreement": {"margin": 0.05, "all methods": {"on_each_member's_sign": {"agree": 3, "disagree": 0}, "on_each_pair's_order": {"agree": 2, "disagree": 0, "too_close_to_tell": 1}}, "PBE0-D3(BJ) against ωB97M-V": {"on_each_member's_sign": {"agree": 3, "disagree": 0}, "on_each_pair's_order": {"agree": 3, "disagree": 0}, "mean_difference": -0.07, "mean_absolute_difference_as_percent_of_the_mean_size": 2.9, "mean_absolute_difference_in_changes_between_members_as_percent_of_their_mean_size": 4.4}, "r²SCAN-D4 against ωB97M-V": {"on_each_member's_sign": {"agree": 3, "disagree": 0}, "on_each_pair's_order": {"agree": 2, "disagree": 0, "too_close_to_tell": 1}, "mean_difference": -0.09, "mean_absolute_difference_as_percent_of_the_mean_size": 3.8, "mean_absolute_difference_in_changes_between_members_as_percent_of_their_mean_size": 6.7}, "B2GP-PLYP-D3(BJ) against ωB97M-V": {"on_each_member's_sign": {"agree": 3, "disagree": 0}, "on_each_pair's_order": {"agree": 2, "disagree": 0, "too_close_to_tell": 1}, "mean_difference": 0.0833, "mean_absolute_difference_as_percent_of_the_mean_size": 3.5, "mean_absolute_difference_in_changes_between_members_as_percent_of_their_mean_size": 8.9}, "CCSD(T) against ωB97M-V": {"on_each_member's_sign": {"agree": 3, "disagree": 0}, "on_each_pair's_order": {"agree": 3, "disagree": 0}, "mean_difference": 0.13, "mean_absolute_difference_as_percent_of_the_mean_size": 5.5, "mean_absolute_difference_in_changes_between_members_as_percent_of_their_mean_size": 11.1}}}, {"quantity": "the threshold at 0 K of dissociative ionisation, in eV", "methods_and_checks": ["A threshold is the least energy that an electron has to bring for the parts at rest, with no barrier or resonance calculated, and a negative one means that the step gives out energy. Single points in PySCF, in a triple-zeta basis with diffuse functions (quadruple zeta for CCSD(T)), on ωB97X-D3(BJ) structures, with a shared spin–orbit shift and, unless the value is vertical, zero-point energy. A member may never have been made. Each ion has the lowest form that any start reached. Other isomers weren't searched for, and may lie lower. The check that follows covers only the members that are marked as within it. On 16 measured thresholds of dissociative ionisation (of halomethanes, three hydrides and three carbonyls), ωB97M-V is off by a mean of 0.25 eV (2.1%), which passes the limit of 3% that was set beforehand, as do its trends."], "members": [{"member": "e⁻ + GaH2(OMe) → GaH2⁺ + OCH3 + 2 e⁻ (X = H)", "ωB97M-V": 10.9, "PBE0-D3(BJ)": 10.84, "r²SCAN-D4": 10.96, "B2GP-PLYP-D3(BJ)": 11.03, "CCSD(T)": 11.13}, {"member": "e⁻ + GaMe2(OMe) → GaMe2⁺ + OCH3 + 2 e⁻ (X = Me)", "ωB97M-V": 9.91, "PBE0-D3(BJ)": 9.77, "r²SCAN-D4": 9.86, "B2GP-PLYP-D3(BJ)": 10.0, "CCSD(T)": 10.17}, {"member": "e⁻ + GaCl2(OMe) → GaCl2⁺ + OCH3 + 2 e⁻ (X = Cl)", "ωB97M-V": 11.7, "PBE0-D3(BJ)": 11.59, "r²SCAN-D4": 11.67, "B2GP-PLYP-D3(BJ)": 11.81, "CCSD(T)": 11.93}], "agreement": {"margin": 0.05, "all methods": {"on_each_member's_sign": {"agree": 3, "disagree": 0}, "on_each_pair's_order": {"agree": 3, "disagree": 0}}, "PBE0-D3(BJ) against ωB97M-V": {"on_each_member's_sign": {"agree": 3, "disagree": 0}, "on_each_pair's_order": {"agree": 3, "disagree": 0}, "mean_difference": -0.103, "mean_absolute_difference_as_percent_of_the_mean_size": 1.0, "mean_absolute_difference_in_changes_between_members_as_percent_of_their_mean_size": 4.5}, "r²SCAN-D4 against ωB97M-V": {"on_each_member's_sign": {"agree": 3, "disagree": 0}, "on_each_pair's_order": {"agree": 3, "disagree": 0}, "mean_difference": -0.00667, "mean_absolute_difference_as_percent_of_the_mean_size": 0.4, "mean_absolute_difference_in_changes_between_members_as_percent_of_their_mean_size": 6.1}, "B2GP-PLYP-D3(BJ) against ωB97M-V": {"on_each_member's_sign": {"agree": 3, "disagree": 0}, "on_each_pair's_order": {"agree": 3, "disagree": 0}, "mean_difference": 0.11, "mean_absolute_difference_as_percent_of_the_mean_size": 1.0, "mean_absolute_difference_in_changes_between_members_as_percent_of_their_mean_size": 2.2}, "CCSD(T) against ωB97M-V": {"on_each_member's_sign": {"agree": 3, "disagree": 0}, "on_each_pair's_order": {"agree": 3, "disagree": 0}, "mean_difference": 0.24, "mean_absolute_difference_as_percent_of_the_mean_size": 2.2, "mean_absolute_difference_in_changes_between_members_as_percent_of_their_mean_size": 1.7}}}, {"quantity": "the threshold at 0 K of dissociative attachment, with the electron on what remains, in eV", "methods_and_checks": ["A threshold is the least energy that an electron has to bring for the parts at rest, with no barrier or resonance calculated, and a negative one means that the step gives out energy. Single points in PySCF, in a triple-zeta basis with diffuse functions (quadruple zeta for CCSD(T)), on ωB97X-D3(BJ) structures, with a shared spin–orbit shift and, unless the value is vertical, zero-point energy. A member may never have been made. Each ion has the lowest form that any start reached. Other isomers weren't searched for, and may lie lower. Thresholds of attachment aren't checked against measurements."], "members": [{"member": "e⁻ + GaH2(OMe) → GaH2⁻ + OCH3 (X = H)", "ωB97M-V": 2.76, "PBE0-D3(BJ)": 2.68, "r²SCAN-D4": 2.69, "B2GP-PLYP-D3(BJ)": 3.0, "CCSD(T)": 2.94}, {"member": "e⁻ + GaMe2(OMe) → GaMe2⁻ + OCH3 (X = Me)", "ωB97M-V": 3.04, "PBE0-D3(BJ)": 2.97, "r²SCAN-D4": 2.97, "B2GP-PLYP-D3(BJ)": 3.19, "CCSD(T)": 3.17}, {"member": "e⁻ + GaCl2(OMe) → GaCl2⁻ + OCH3 (X = Cl)", "ωB97M-V": 0.46, "PBE0-D3(BJ)": 0.43, "r²SCAN-D4": 0.46, "B2GP-PLYP-D3(BJ)": 0.67, "CCSD(T)": 0.71}], "agreement": {"margin": 0.05, "all methods": {"on_each_member's_sign": {"agree": 3, "disagree": 0}, "on_each_pair's_order": {"agree": 3, "disagree": 0}}, "PBE0-D3(BJ) against ωB97M-V": {"on_each_member's_sign": {"agree": 3, "disagree": 0}, "on_each_pair's_order": {"agree": 3, "disagree": 0}, "mean_difference": -0.06, "mean_absolute_difference_as_percent_of_the_mean_size": 2.9, "mean_absolute_difference_in_changes_between_members_as_percent_of_their_mean_size": 1.9}, "r²SCAN-D4 against ωB97M-V": {"on_each_member's_sign": {"agree": 3, "disagree": 0}, "on_each_pair's_order": {"agree": 3, "disagree": 0}, "mean_difference": -0.0467, "mean_absolute_difference_as_percent_of_the_mean_size": 2.2, "mean_absolute_difference_in_changes_between_members_as_percent_of_their_mean_size": 2.7}, "B2GP-PLYP-D3(BJ) against ωB97M-V": {"on_each_member's_sign": {"agree": 3, "disagree": 0}, "on_each_pair's_order": {"agree": 3, "disagree": 0}, "mean_difference": 0.2, "mean_absolute_difference_as_percent_of_the_mean_size": 9.6, "mean_absolute_difference_in_changes_between_members_as_percent_of_their_mean_size": 3.5}, "CCSD(T) against ωB97M-V": {"on_each_member's_sign": {"agree": 3, "disagree": 0}, "on_each_pair's_order": {"agree": 3, "disagree": 0}, "mean_difference": 0.187, "mean_absolute_difference_as_percent_of_the_mean_size": 8.9, "mean_absolute_difference_in_changes_between_members_as_percent_of_their_mean_size": 4.7}}}]}